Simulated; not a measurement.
{"formula": "CaYIr4", "space_group": "F-43m", "property": "orbital make-up of the electronic states", "method": {"name": "r²SCAN, with Löwdin's projections of the states", "program": "our DFT code", "known_error": "In our tests on 61 crystals, our DFT code and VASP agreed within 0.05 eV on a centre and 1 point on a share nine times in ten, but another choice of orbitals often changes a share by 10 to 60% of itself, and typically moves a centre by 0.1 eV, or by 0.3 for an early metal's d and 0.7 for a metal's p."}, "notes": ["Our DFT code projects the states on free atoms' orbitals, made orthogonal by Löwdin's method, and our own script averages over energy, so counts and shares are approximate.", "A shell's centre is the mean energy of the middle 80% of its filled states, over all its element's atoms, and its marks are the means around their 10% and 90% points. Its count includes its share of the bonds, so a formally empty shell has one too.", "Energies are from the Fermi level, and states are counted down to −12 eV, or −17 for Y 4d. A shell may have gaps between its marks, so its centre is a mean and needn't be a level. Weight in a distant band can pull a mark far out, and the centre too.", "Densities of states are of both spins, and are converged to about 5%, except beside narrow peaks and in dips. Those at the Fermi level are averaged over about 0.1 eV, so beside a steep edge they take in its tail.", "The rest of the states lies in shells that aren't named, such as most elements' outer s, or in no orbital, as between the atoms. Most metals' empty p shells aren't projected on, so their neighbours' counts and shares take in part of that weight.", "The empty d shell of Ca is projected on for the shares, and not for the counts.", "The d shells of Ca and Y are wide enough to take in part of the neighbours' states, so their weight in the filled states and at the Fermi level can be too high.", "These states are calculated without spin–orbit coupling, which would split Ir 5d."], "values": {"filled_shells": {"Y 4d": {"electrons_per_atom": 2.1, "centre_eV": -2.84, "lower_mark_eV": -5.3, "upper_mark_eV": -0.9}, "Ir 5d": {"electrons_per_atom": 8.0, "centre_eV": -2.88, "lower_mark_eV": -5.2, "upper_mark_eV": -0.6}}, "states_at_the_fermi_level_per_eV_per_atom": 0.89, "mean_states_per_eV_per_atom_in_ranges_from_the_fermi_level": {"−1.5 to 0 eV": 1.06, "−0.3 to 0 eV": 1.0, "0 to 0.3 eV": 0.61, "0 to 1.5 eV": 0.58}, "shares_at_the_fermi_level_percent": {"Ir 5d": 89, "Y 4d": 4, "Ca 3d": 2, "the rest": 5}, "states_at_the_fermi_level_per_eV_per_atom_of_its_element": {"Ca 3d": 0.1, "Y 4d": 0.23, "Ir 5d": 1.19}}, "structure": {"cell": {"a": 7.531}, "sites": [["Ca", "4a", 0, 0, 0], ["Y", "4c", 0.25, 0.25, 0.25], ["Ir", "16e", 0.6251, 0.6251, 0.6251]], "relaxed_in": "r²SCAN", "starting_structure": "a calculated one from the Alexandria database"}, "ground_state": {"method": "r²SCAN", "program": "our DFT code", "energy_above_hull_meV_per_atom": 0, "magnetic_order": "none"}, "notes_on_the_results": {"notes": ["Within 1.5 eV of the Fermi level the density of states, per eV and atom and averaged over about 0.1 eV, is highest (1.61) at −0.75 eV. It stays above half of that from −1.33 to −0.48 eV. Within 1.5 eV of the Fermi level it is lowest (0.29) at +0.45 eV."]}, "run_times": {"this_property": ["Our DFT code, r²SCAN single point with density of states, 2 runs (6 atoms, 8×8×8 k-mesh, 15×15×15 k-mesh for the density of states): 27 s each on 4 vCPUs (AMD EPYC).", "Of these, the runs added for the analysis of the shells (methods run: r²SCAN) used 1.8 vCPU-minutes.", "Of these, the runs added for the analysis of the Fermi level (methods run: r²SCAN) used 1.8 vCPU-minutes.", "A calculation may also rest on runs that weren't added for it."]}}